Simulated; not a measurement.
{"formula": "CsRb2KI4", "space_group": "P2/m", "property": "Bader charges", "method": {"name": "r²SCAN+rVV10, with Bader's analysis of the density", "program": "our DFT code", "known_error": "In our tests on over 100 crystals, our DFT code's and VASP's mean charges of an element differed by 0.01 e in the median, and by about 0.3 e at most, in perchlorates, where our DFT code's match a calculation with all the electrons."}, "notes": ["A Bader charge is not an oxidation state: in a salt it's usually smaller, and in an alloy it also counts how the atoms share the space.", "Our own script averages the atoms' charges, and gives any maximum of the density on a bond between two like atoms of a non-metal or metalloid to those atoms.", "The values leave out spin–orbit coupling.", "The remaining notes are on the crystal's structure and ground state.", "The gap of a halide in r²SCAN+rVV10 is typically 25 to 35% too narrow, by our tests.", "With spin–orbit coupling a gap in r²SCAN+rVV10 is usually too narrow, so it needn't be nearer the real one than the gap without."], "structure": {"cell": {"a": 8.972, "b": 5.179, "c": 9.011, "beta": 109.37}, "sites": [["Cs", "1a", 0, 0, 0], ["Rb", "1e", 0.5, 0.5, 0], ["Rb", "1g", 0.5, 0, 0.5], ["K", "1f", 0, 0.5, 0.5], ["I", "2m", 0.2472, 0, 0.7375], ["I", "2n", 0.256, 0.5, 0.2644]], "relaxed_in": "r²SCAN+rVV10", "starting_structure": "a calculated one from the Alexandria database"}, "values": {"mean_charges_e": {"Cs": 0.8, "Rb": 0.82, "K": 0.84, "I": -0.82}, "mean_basin_volumes_Å3": {"Cs": 40.6, "Rb": 31.0, "K": 24.6, "I": 64.6}}, "ground_state": {"method": "r²SCAN+rVV10", "program": "our DFT code", "energy_above_hull_meV_per_atom": 21, "magnetic_order": "none"}, "notes_on_the_results": {"notes": ["The basins leave out 2% of the cell, where the density is under 0.001 electrons per bohr³."]}, "run_times": {"this_property": ["Our DFT code, r²SCAN+rVV10 single point with Bader charges (8 atoms, 96 k-points): 19 s on 4 vCPUs (AMD EPYC)."]}}